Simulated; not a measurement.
{"formula": "HI", "space_group": "C2/c", "property": "lattice thermal conductivity", "of": {"temperature_K": 300}, "method": {"name": "the phonons' Boltzmann equation with three-phonon, four-phonon and isotope scattering, and wave-like tunnelling between branches, on forces from r²SCAN+rVV10", "program": "The DFT code, phono3py 4.13 and FourPhonon 1.3, with our own scripts for the force constants", "known_error": "In our tests near 300 K, some in PBEsol, crystals that were too anharmonic for this method or had imaginary modes came out at 0.3 to 4 times the measured value."}, "notes": ["An element's sites are numbered in the order in which the structure lists them.", "Wavevectors q are in the reciprocal axes of the conventional cell.", "The values leave out spin–orbit coupling.", "The remaining notes are on the crystal's structure and ground state.", "In a crystal of molecules, the gap in r²SCAN+rVV10 was typically 35 to 45% narrower than by G₀W₀ in our tests.", "With spin–orbit coupling a gap in r²SCAN+rVV10 is usually too narrow, so it needn't be nearer the real one than the gap without."], "caution": "Some of these results are doubtful; see the notes after them.", "structure": {"cell": {"a": 11.668, "b": 11.6, "c": 8.788, "beta": 131.62}, "sites": [["H", "8f", 0.0831, 0.1479, 0.4852], ["H", "8f", 0.1471, 0.4103, 0.4982], ["I", "8f", 0.0202, 0.2466, 0.0197], ["I", "8f", 0.2529, 0.0116, 0.9987]], "relaxed_in": "r²SCAN+rVV10", "starting_structure": "a measured one, of the deuterated compound, from the Crystallography Open Database"}, "values": {"conductivity_W_per_m_K": null}, "ground_state": {"method": "r²SCAN+rVV10", "program": "dft", "energy_above_hull_meV_per_atom": 12, "magnetic_order": "none"}, "notes_on_the_results": {"notes": ["The conductivity isn't settled, since the calculation gives its phonons a mean width of 43.2% of their frequencies, counting none as over 100%, which is too wide for the method, whose limit is 8%. That width may be the method's error, since the crystal has stiff bonds, with phonons up to 2068 cm⁻¹, and where such bonds swing, as in a molecular ion, this method can overstate four-phonon scattering. Without four-phonon scattering, whose calculated rates are unsure once they are so high, the mean width would be 5.7%. The fitted force constants give no imaginary phonon.", "Much of the heat would pass by tunnelling between modes, which this method overestimates in a crystal of weakly bound layers, chains or molecules. The solution itself came to 1.31 W/(m K), as a mean over directions. That and the figures below may be far off, and count as no values. In our tests, crystals that were too anharmonic mostly came out at 0.4 to 0.9 times their measured conductivities, but CuI at 4 times. The force constants were fitted to the forces in 86 randomly displaced supercells, with Born charges found by perturbation theory with r²SCAN.", "By direction, the solution came to 1.86 W/(m K) along a, 1.86 along b and 0.89 along c, and its principal values are 0.20, 1.86 and 1.86. The lowest lies 1° from the normal to a and b. The lowest isn't settled, since much of it is tunnelling between modes, which this method overestimates across weakly bound layers or chains. The middle principal value, 1.86, may be too high, since 89% of it is tunnelling between modes, which this method overestimates across weakly bound chains or molecules.", "The heat capacity is 1.15 MJ/(m³ K). In displacements as large as classical thermal motion's, the cubic forces are 29% of the harmonic ones. The strongest bonds set that figure, which says little of a loosely held atom. Over all the modes, most of which carry little heat, the phonons' widths are on average 43.2% of their frequencies, and would be 5.7% without four-phonon scattering. Four-phonon collisions make 42% of the scattering of those that carry the heat.", "Half of the heat is carried by phonons below 24 cm⁻¹, and nine tenths below 44, in a spectrum that reaches 2068 and whose widest gap runs from 462 to 1991. Half is carried by free paths of over 2.7 nm, in modes that hold 2.7% of the heat capacity. Half is carried by phonons that are faster than 1.1 km/s, and half by those that live longer than 2.3 ps. These medians follow whichever modes still carry the heat, so more scattering can raise them.", "By frequency, 12% of the heat is carried below 10 cm⁻¹, and from there, in steps of 5 cm⁻¹, the shares are 16, 14, 10, 11, 9, 10, 11 and 4%, with 3% above 50. By branch, counted from the lowest at each wavevector, the first 6 carry 22, 18, 21, 4, 3 and 2%, and the other 42 together 30%.", "These are the 8 modes with the largest shares of the heat on this mesh of 490 wavevectors, each with its number of equivalent wavevectors, its frequency, speed and lifetime, and their joint share: branch 3 at q = (0, 0, 1/7), ×2, 12 cm⁻¹, 1.7 km/s, 16 ps, 2.1%; branch 3 at q = (0, 1/7, 1/7), ×4, 15 cm⁻¹, 1.7 km/s, 8.2 ps, 1.7%; branch 3 at q = (0, 1/7, 0), ×2, 7 cm⁻¹, 1.7 km/s, 22 ps, 1.4%; branch 3 at q = (1/5, 1/7, −2/35), ×4, 16 cm⁻¹, 2.1 km/s, 5.0 ps, 1.4%; branch 1 at q = (0, 1/7, 1/7), ×4, 9 cm⁻¹, 1.1 km/s, 14 ps, 1.3%; branch 3 at q = (1/5, 1/7, −1/5), ×4, 18 cm⁻¹, 2.0 km/s, 4.4 ps, 1.3%; branch 1 at q = (1/5, 1/7, −2/35), ×4, 6 cm⁻¹, 1.1 km/s, 15 ps, 1.2%; branch 3 at q = (1/5, 0, −1/5), ×2, 14 cm⁻¹, 1.7 km/s, 8.9 ps, 1.2%. The modes nearest Γ also stand for the longer waves that the mesh misses, so their shares, and those of the lowest frequencies, depend on the mesh. The four-phonon rates are sampled at random, so the lifetime and share of a mode that is scattered mostly that way can be far off.", "It would be 26% higher without four-phonon scattering, the same with one isotope of each element, and the same by relaxation times, which treat every collision as resisting the flow. Tunnelling between modes gives 86% of it, or 1.1 W/(m K), which is left out of the shares of the heat above. In grains of 100 nm, whose walls scatter every phonon, it is 1.30 W/(m K), or 99% as much. That includes 1.1 W/(m K) of tunnelling, which was calculated again with the walls' scattering added to the modes' widths. Of the heat in those grains, tunnelling aside, half is carried below 25 cm⁻¹ and nine tenths below 44, and the lowest three branches carry 59%. Tunnelling isn't calculated again for the mean values without four-phonon scattering and with one isotope of each element, but is held at 1.1 W/(m K).", "By the fitted force constants, the lowest optical mode at Γ is 29 cm⁻¹, with 99% of its kinetic energy on I (55% on I1 and 45% on I2); and the lowest mode of the waves that double the cell, at q = (1/2, 1/2, 1/2), is 19 cm⁻¹, with 99% of its kinetic energy on I (50% on I1 and 49% on I2). Under 40 cm⁻¹ the fit can be off by tens of cm⁻¹, and can hide a weak instability. A mode can be low because its atoms are heavy, so these shares needn't show which atom is held most loosely.", "At 300 K its phonons are strongly damped. Heat then also shifts their frequencies, which is left out, and can change the value by a third or more. The widths and the four-phonon share may be too high, and the conductivity too low, since the crystal has stiff bonds, with phonons up to 2068 cm⁻¹, and where such bonds swing, as in a molecular ion, this method can overstate four-phonon scattering. Hydrogen's zero-point motion is large, and its effect on the force constants is left out. In our test, r²SCAN gave LiH 1.5 times its measured conductivity, and NaH 3 times a pressed pellet's.", "A separate calculation of its harmonic spectrum, by frozen waves, found no imaginary mode at its own wavevectors."]}, "run_times": {"this_property": ["Drawing of randomly displaced supercells: 2 s on 4 vCPUs (AMD EPYC).", "r²SCAN+rVV10 single point, 86 runs: from 6 s (48 atoms, 4 k-points) to 40 s (80 atoms, 4 k-points) on 16 vCPUs, summing to 24 min.", "r²SCAN+rVV10 single point, 4 runs (64 atoms, 1 k-point): 24 s each on 4 vCPUs (Intel Xeon), summing to 96 s.", "r²SCAN DFPT permittivity and Born charges with their ground state (16 atoms, 3×3×3 k-mesh, further k-points of its own for the field's response): 70 s on 16 vCPUs (Intel Xeon).", "phono3py and FourPhonon, phonon Boltzmann transport with three-phonon scattering and randomly sampled four-phonon processes, after a fit of force constants to given forces (16 atoms, 490 three-phonon q-points): 5.9 min on 16 vCPUs (AMD EPYC).", "Together these used 8.3 vCPU-hours."]}}